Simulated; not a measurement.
{"formula": "Hg3ZrS2Cl6", "space_group": "P2_1/c", "property": "band gap", "method": {"name": "HSE06, without phonons or spin–orbit coupling, but for the values that name the coupling", "program": "dft", "known_error": "In our tests on 150 semiconductors to which it gave 1 to 4 eV, HSE06 missed the measured gap by 0.3 eV on average, and was up to about 1 eV too narrow in ionic ones."}, "notes": ["HSE06's band edges were sought on its k-mesh, at points where the ground state's bands lie at or near their edges, and where its own levels pointed to a narrower gap. So a place that symmetry doesn't fix is usually taken from those bands, and is only rough.", "The change that spin–orbit coupling makes to the gap is from HSE06 made self-consistent with it.", "Coordinates of k are in the reciprocal axes of the conventional cell."], "values": {"band_gap_eV": 3.92, "gap_type": "indirect", "valence_top_at": "near k = (0.1, 0.01, −0.24)", "conduction_bottom_at": "zone-boundary point k = (0.5, 0.5, −0.5)", "least_direct_gap_eV": 4.05, "least_direct_gap_at": "Γ", "band_gap_with_spin_orbit_eV": 3.9, "least_direct_gap_with_spin_orbit_eV": 4.03}, "structure": {"cell": {"a": 6.546, "b": 7.337, "c": 12.95, "beta": 92.29}, "sites": [["Hg", "2a", 0, 0, 0], ["Hg", "4e", 0.0081, 0.1971, 0.2631], ["Zr", "2d", 0.5, 0, 0.5], ["S", "4e", 0.1633, 0.5435, 0.6688], ["Cl", "4e", 0.1738, 0.6432, 0.9397], ["Cl", "4e", 0.3544, 0.0548, 0.6702], ["Cl", "4e", 0.3697, 0.2049, 0.9342]], "relaxed_in": "r²SCAN+rVV10", "starting_structure": "a measured one from the Crystallography Open Database"}, "ground_state": {"method": "r²SCAN+rVV10", "program": "dft", "energy_above_hull_meV_per_atom": 0, "band_gap_eV": 3.12, "band_gap_with_spin_orbit_eV": 3.09, "magnetic_order": "none"}, "run_times": {"this_property": ["HSE06 single point with band energies, 2 runs (24 atoms, 8 k-points): 29 s (bands at 2 k-points) and 60 s (bands at 7 k-points) on 16 vCPUs (AMD EPYC).", "HSE06+SOC single point with band energies (24 atoms, 8 k-points, bands at 2 k-points): 3.5 min on 32 vCPUs (AMD EPYC).", "Together these used 2.2 vCPU-hours."]}}